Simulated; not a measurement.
{"formula": "Na2Mn(SO4)2", "space_group": "C2/c", "property": "magnetocrystalline anisotropy and orbital moments", "method": {"name": "r²SCAN with spin–orbit coupling, in the projected form, by second variation", "program": "dft", "known_error": "On insulators with first-row d³ or high-spin d⁵ ions in our tests, it missed the measured anisotropy by up to 0.35 meV per magnetic atom. On eight of those in the DFT code, second variation missed by up to 0.13 meV, which was half of that crystal's measured value, and gave the wrong sign for one with a tiny anisotropy. r²SCAN has no unique form for spins that can tilt. On 60 random magnets with small cells, in the DFT code but with older PAW data and coarser k-meshes, the spin–orbit part in its multicollinear form, which we trust less, differed from the projected form's by a median of 21%, and had the other sign for 6. In the projected form, second variation came within 10% of self-consistent runs for 56 of the 58 of those that had both."}, "notes": ["Spin–orbit coupling is added to the collinear state by second variation. In r²SCAN the spin moments within atomic spheres are Mn ±4.26 μB. This calculation leaves out the U, so its moments and gap differ from the ground state's. Without spin–orbit coupling, and on a rough k-mesh, the gap is about 4.2 eV.", "The anisotropy is for 0 K, and includes the dipolar energy.", "The remaining notes are on the crystal's structure and ground state.", "In our tests on oxides of divalent Mn or Ni, the gap in r²SCAN with a U was mostly too narrow, by up to 1.8 eV.", "r²SCAN+U can choose the wrong magnetic order, or give one to a crystal that really has none."], "caution": "Some of these results are doubtful; see the notes after them.", "values": {"anisotropy_constant_MJ_per_m3": 0.027, "anisotropy_energy_meV_per_magnetic_atom": 0.027, "easy_axis": "[0.20 0 1]", "hard_axis": "[1 0 0.28]", "direction_is_clear_of_the_known_error": false}, "structure": {"cell": {"a": 10.067, "b": 8.132, "c": 8.676, "beta": 116.68}, "sites": [["Na", "8f", 0.137, 0.0532, 0.4404], ["Mn", "4e", 0, 0.5789, 0.25], ["S", "8f", 0.1901, 0.2865, 0.1872], ["O", "8f", 0.1111, 0.1277, 0.141], ["O", "8f", 0.1464, 0.3949, 0.0357], ["O", "8f", 0.1464, 0.2389, 0.7308], ["O", "8f", 0.1543, 0.369, 0.3173]], "relaxed_in": "r²SCAN+U (U = 1.7 eV on Mn)", "starting_structure": "a measured one from the Crystallography Open Database"}, "ground_state": {"method": "r²SCAN+U", "program": "dft", "energy_above_hull_meV_per_atom": 1, "magnetic_order": "antiferromagnetic"}, "notes_on_the_results": {"notes": ["In the calculated order, spins are parallel out to 4.52 Å, and opposed in all of the Mn–Mn pairs at 5.68 Å and in all at 6.47 Å. The real crystal's pattern can be another.", "The easiest direction comes out as [0.20 0 1]. Spins along b cost 0.0271 meV per magnetic atom more, and along [1 0 0.28], the hardest, 0.0358. The barrier between the first two is K = 0.0274 MJ/m³. K is less than semilocal functionals usually miss by in an insulator, so which direction is easier isn't settled.", "In meV per magnetic atom, the energy along b less that along [0.20 0 1] is made of −0.0039 from spin–orbit coupling in second variation and +0.0310 from the dipolar fields between the atoms (without a sample's shape). Half the change in each element's spin–orbit energy is Na +0.0000, Mn −0.0086, S +0.0005, O +0.0037. That splits what two elements cause together equally between them, and would add up to the first part if second order were exact.", "Orbital moments projected on orthogonalised (Löwdin) atomic orbitals are all under 0.002 μB.", "The dipolar part is summed over the spin density of the run without spin–orbit coupling. It leaves out each atom's field on itself, taking an atom to be all the points that lie nearest to it. With touching spheres as the atoms, it would be +0.0395 meV per magnetic atom, in place of +0.0310.", "In its projected form, r²SCAN sees the spin density only along the direction that is being tested, so a tilt of the spins away from that direction has no exchange field.", "The finest k-mesh has 160 points, with a smearing of 0.05 eV. The directions are compared by their free energies at that smearing. The PAW data and the cutoff, of 594 eV, are the defaults of the DFT code."]}, "run_times": {"this_property": ["r²SCAN single point (52 atoms, 20 k-points, spin-polarised): 19 s on 8 vCPUs (Intel Xeon).", "NumPy and SciPy, dipolar sum over the spin density: 36 s on 8 vCPUs (Intel Xeon).", "r²SCAN single point with force-theorem magnetic anisotropy, continued from the converged state, 2 runs (52 atoms, 20 k-points, spin-polarised): 1.9 min and 5.8 min (160-point k-mesh for the non-self-consistent bands) on 8 vCPUs (Intel Xeon).", "Together these used 69 vCPU-minutes."]}}